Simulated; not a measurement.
{"formula": "TiW3N4", "space_group": "Pm-3m", "property": "core-level shift in X-ray photoemission", "of": {"line": "W 4f", "reference": "tungsten, in space group 229"}, "method": {"name": "r²SCAN without spin–orbit coupling, with a core electron lifted to the Fermi level on one atom in a supercell of 64 atoms, and the valence electrons relaxed (ΔSCF). Our own script subtracts the reference crystal's result", "program": "VASP 6.6.1", "known_error": "In our tests on 43 lines of metals it missed the measured shifts by 0.3 eV on average, and Pd's and Pt's in intermetallics were about 0.6 too high."}, "notes": ["A positive shift is a higher binding energy than the reference's. The initial-state part is from the level's depth in the ground state, and the screening part is positive where the hole is screened less well than in the reference. Satellites, vibrations and surfaces are left out.", "The level's depth is from the crystal's own cell, and the screening part from two runs of the supercell with the same settings, with the hole and without. There the hole's atom is a species of its own, and the others may have softer PAW files.", "The reference was calculated at its measured structure."], "values": {"binding_energy_from_the_fermi_level_eV": 32.36, "binding_energy_shift_eV": 0.96, "initial_state_part_eV": 1.54, "screening_part_eV": -0.58, "counted_from": "the Fermi level", "reference_counted_from": "the Fermi level"}, "structure": {"cell": {"a": 4.305}, "sites": [["Ti", "1a", 0, 0, 0], ["W", "3c", 0, 0.5, 0.5], ["N", "1b", 0.5, 0.5, 0.5], ["N", "3d", 0.5, 0, 0]], "relaxed_in": "r²SCAN", "starting_structure": "an ordered model of a disordered alloy, made by putting other elements into a structure from the Materials Project or the Crystallography Open Database and relaxing it with the learned potential PET-OMat"}, "ground_state": {"method": "r²SCAN", "program": "our DFT code", "energy_above_hull_meV_per_atom": 534, "magnetic_order": "none"}, "run_times": {"this_property": ["VASP, r²SCAN ground state with its core levels, 2 runs: 26 s (1 atom, 24×24×24 k-mesh) and 47 s (8 atoms, 1,024 k-points) on 16 vCPUs (AMD EPYC).", "VASP, r²SCAN ΔSCF core-level binding energy from a ground state and a core-hole run, 2 runs: 5.2 min (27 atoms, 4×4×4 k-mesh) and 19 min (64 atoms, 54 k-points) on 16 vCPUs (Intel Xeon).", "Together these used 6.7 vCPU-hours.", "Its runs, timed or not, include those on its reference."]}}